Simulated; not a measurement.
{"formula": "KYC8O8", "space_group": "P4/mcc", "property": "electric field gradients and quadrupole couplings", "method": {"name": "r²SCAN", "program": "dft", "known_error": "In our tests on 74 crystals, 83 quadrupole couplings of various elements lay typically 10% from the measured ones, and within 25% four times in five, though small ones can be far off."}, "notes": ["The gradients are for atoms at rest. Vzz is the tensor's principal value of largest size. A coupling is the size of eQVzz/h, for the isotope's tabulated quadrupole moment Q (Stone, IAEA, INDC(NDS)-0833, 2021).", "The remaining notes are on the crystal's structure and ground state.", "The gap in r²SCAN is typically 20 to 30% too narrow, by our tests."], "structure": {"cell": {"a": 6.187, "c": 11.616}, "sites": [["K", "2a", 0, 0, 0.25], ["Y", "2c", 0.5, 0.5, 0.25], ["C", "16n", 0.098, 0.4341, 0.0631], ["O", "16n", 0.2148, 0.352, 0.1395]], "relaxed_in": "r²SCAN", "starting_structure": "a measured one from the Crystallography Open Database"}, "values": {"sites": {"K": {"Vzz_1e21_V_per_m2": 2.43, "asymmetry": 0.0, "Vzz_axis": "along c", "isotope": "39K", "quadrupole_coupling_size_MHz": 3.55, "highest_NQR_line_MHz": 1.77}, "Y": {"Vzz_1e21_V_per_m2": 3.98, "asymmetry": 0.0}, "C": {"Vzz_1e21_V_per_m2": 3.83, "asymmetry": 0.51}, "O": {"Vzz_1e21_V_per_m2": -13.4, "asymmetry": 0.63, "isotope": "17O", "quadrupole_coupling_size_MHz": 8.32, "highest_NQR_line_MHz": 2.34}}}, "ground_state": {"method": "r²SCAN", "program": "dft", "energy_above_hull_meV_per_atom": 336, "magnetic_order": "none"}, "run_times": {"this_property": ["r²SCAN single point with electric field gradients (36 atoms, 100 k-points): 7 s on 16 vCPUs (AMD EPYC)."]}}